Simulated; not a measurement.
{"formula": "Y11In6Ge4", "space_group": "I4/mmm", "property": "surface energy and work function", "of": {"face": "(1 1 0)", "termination": "half a plane of Ge, with 2 In at 0.71 Å beneath it as cut"}, "method": {"name": "r²SCAN on a slab", "program": "dft", "known_error": "In our r²SCAN tests, work functions were 0.2 eV too low on average and up to 0.7 (37 faces of 16 crystals), and five elements' mean surface energies within 21% of measurement; compounds' are untested."}, "notes": ["The surface stress is rough: in our test on one face of a metal, it went from 0.8 to 1.9 N/m with the mesh and the thickness.", "The cut leaves half of one plane on each side, and a face that ends in a whole plane can have very different values.", "The cut breaks 12.0 Y–Ge (3.00 to 3.05 Å), 10.5 Y–In (3.30 to 3.45 Å), 9.0 Y–Y (3.56 to 3.66 Å) and 1.5 In–In (2.96 Å) bonds per nm², for the two new faces together.", "The slab is bare and stoichiometric. A learned potential (PET-OMat) chose its cut and starting positions, from which r²SCAN relaxed it. A reconstruction may have been missed, and no other thickness was tried."], "structure": {"cell": {"a": 11.504, "c": 16.328}, "sites": [["Y", "4e", 0, 0, 0.3328], ["Y", "8h", 0.1689, 0.1689, 0], ["Y", "16n", 0, 0.2501, 0.1876], ["Y", "16n", 0, 0.3453, 0.3989], ["In", "8h", 0.3718, 0.3718, 0], ["In", "16m", 0.2063, 0.2063, 0.3294], ["Ge", "4d", 0, 0.5, 0.25], ["Ge", "4e", 0, 0, 0.1228], ["Ge", "8i", 0.3467, 0, 0]], "relaxed_in": "r²SCAN", "starting_structure": "a calculated one from the Materials Project", "slab": {"atoms": 84, "thickness_A": 16.3, "surface_cell": {"a": 11.52, "b": 11.52, "gamma": 90.2}}}, "values": {"surface_energy_J_per_m2": 1.23, "work_function_eV": 4.01, "tensile_surface_stress_averaged_over_directions_N_per_m": 0.6, "outer_atoms_move_out_from_slab_middle_A": {"Ge": -0.4}}, "ground_state": {"method": "r²SCAN", "program": "dft", "energy_above_hull_meV_per_atom": 0, "magnetic_order": "none"}, "notes_on_the_results": {"notes": ["Another cut of this face gives 1.21 J/m², as the mean of its two sides.", "Another cut of this face gives 1.26 J/m², as the mean of its two sides."]}, "run_times": {"this_property": ["The learned potential PET-OMat, first guess at the structure, which DFT may not use (42 atoms): 12 s on 4 vCPUs (AMD EPYC).", "The learned potential PET-OMat, screening and relaxations of candidate slabs, 4 runs: from 76 s (at most 112 atoms, 1 face) to 8.5 min (at most 164 atoms, 7 faces) on 16 vCPUs (AMD EPYC), summing to 14 min.", "r²SCAN relaxation in a fixed cell, 8 runs (84 atoms, 16 k-points, cell with vacuum): from 2.3 min (5 steps) to 4.9 min (6 steps) on 16 vCPUs (AMD EPYC), summing to 27 min.", "r²SCAN single point, 11 runs: from 75 s (42 atoms, 200 k-points) to 3.7 min (84 atoms, 25 k-points, cell with vacuum) on 16 vCPUs (AMD EPYC), summing to 24 min.", "Together these used 17 vCPU-hours.", "These runs were for 8 cuts of its faces together."]}}